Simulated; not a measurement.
{"material": "A free film of hexagonal (P-3m1) La2O3 with (11-20) faces, 9 layers of cations thick, at its crystal's own lattice, bare", "series": ["A free film of hexagonal (P-3m1) La2O3 with (11-20) faces, at its crystal's own lattice, bare. What changes is the thickness."], "method": "Plane-wave PAW DFT in VASP 6.6.1, with static nuclei and a 600 eV cutoff, on a neutral periodic film of La18O27 with 14 Å of vacuum and a dipole correction. It was cut from the crystal's r²SCAN+rVV10 structure (indexed on a cell of 3.927, 3.927 and 6.079 Å at 90.0°, 90.0° and 120.0°), with a face of 6.079 × 6.803 Å at 90.0°. Energies are on a 2×1 k-mesh that is shifted off Γ. Levels are on a 2×2 one with Γ, which can miss a band's edge, and so are HSE06's energies, as differences from r²SCAN+rVV10's. One-shot HSE06 is HSE06's energy and levels on r²SCAN+rVV10's orbitals, without self-consistency. There is no vibrational energy, substrate or electrode. The learned potential PET-MAD, with an electrostatic term of ours, relaxed 245 arrangements of a face on 1 cut between the layers of cations, with the inside held, and then 34 whole films. With its steps, r²SCAN+rVV10 relaxed 3 structures, and this is the lowest that keeps the phase. The others ended +0.02 and +0.04 eV from it. No larger cell was searched, and no other phase unless the film fell into it. Every atom was free, with no symmetry. The other functionals' values are single points on that structure and on its crystal's. By our own marks, a film keeps its phase if at most a twentieth of its middle layers' bonds break, as few are new, and as vectors they lie within 0.35 Å of the crystal's on average. A bond that moves by over 1.2 Å counts as broken.", "known_errors": ["r²SCAN+rVV10's bare surface energies, as means over Wulff shapes, against 17 measured on oxides, nearly all by calorimetry on powders: 28% off on average (our mark is 25%), and 7 are too large in size; the changes between them are 79% off (mark 50%), and 37 of 49 go the right way. This missed our marks. The measurements disagree too: monoclinic ZrO2 has 3.45 J/m² by its heat of solution (Radha et al., 2009), and 1.93 by that of adsorbing water (Drazin and Castro, 2015).", "r²SCAN+rVV10's shifts of the outer atoms, against 18 from diffraction on TiO2, Al2O3, MgO and ZnO: 64% off on average (our mark is 40%), and 12 are too large in size; 16 of 18 have the right sign. This missed our marks.", "The crystals' ionisation energies in HSE06, one-shot or self-consistent, against 9 from photoemission on oxides and GaN: 7% off on average (our mark is 10%), and 3 are too large in size; the changes between them are 71% off (mark 50%), and 24 of 27 go the right way. This missed our marks.", "A search with twice the effort, from another seed, found a lower form, by over 0.02 J/m², in 0 of 40 bare films that keep their phase. The largest gain was 0.00 J/m², or 0% of their mean surface energy.", "The records give the forms so found, but a film with no such start may have missed as much.", "In PBEsol, Quantum ESPRESSO's energies for each area differ from VASP's by 1.1% on average, in 82 of our bare films.", "On average over the 28 of our bare La2O3 films that had both, one-shot HSE06 differs from self-consistent HSE06 by 0.1% in the energy for each area, +0.13 eV (+2.4%) in the ionisation energy and +0.15 eV (+3.5%) in the gap."], "thickness_at_the_crystal's_density_nm": 1.77, "r²SCAN+rVV10_phase": "Of the 70 bonds that its middle has as cut, it has broken 0, and it has made 0 new. As vectors they lie 0.04 Å from the crystal's. The coordination there is 5.9. So it keeps its phase.", "energies": {"about": "The film's energy over that of its crystal, for the area of its two faces, so it's their mean.", "surface_energy_J_per_m2": {"r²SCAN+rVV10": 1.316, "r²SCAN": 1.126, "PBEsol": 1.073, "LDA": 1.221, "one-shot HSE06": 1.042, "HSE06": 1.042, "spread_as_percent_of_the_main_value": 21}, "the_compound's_usual_phase": "hexagonal (P-3m1)", "the_film's_energy_over_that_phase's_crystal_meV_per_cation": {"r²SCAN+rVV10": 377.3, "r²SCAN": 323.0, "PBEsol": 307.7, "LDA": 350.2, "one-shot HSE06": 298.9, "HSE06": 298.9}}, "r²SCAN+rVV10_stress": {"about": "The film's stress beyond its crystal's, as the mean of its two faces. It's positive where a face would shrink, and x is along the cell's first axis.", "surface_stress_N_per_m": {"xx": -0.25, "yy": 1.54, "xy": 1.07}}, "levels_eV": {"the_top's_vacuum_over_the_bottom's": {"r²SCAN+rVV10": 0.0, "r²SCAN": 0.0, "PBEsol": 0.0, "LDA": 0.0, "HSE06": 0.0}, "about_the_edges": "Against the vacuum beside each face. The film's own edges are its last filled and first empty levels, wherever in the film they lie. The crystal's edges are those of the bulk, placed by the mean potential at the middle layers' cations, so they leave out surface states and confinement.", "the_film's_own_edges": {"r²SCAN+rVV10": {"top": {"ionisation_energy": 4.09, "electron_affinity": 0.91}, "bottom": {"ionisation_energy": 4.08, "electron_affinity": 0.91}, "gap": 3.17}, "one-shot HSE06": {"top": {"ionisation_energy": 4.81, "electron_affinity": 0.85}, "bottom": {"ionisation_energy": 4.8, "electron_affinity": 0.85}, "gap": 3.95}, "HSE06": {"top": {"ionisation_energy": 4.66, "electron_affinity": 0.86}, "bottom": {"ionisation_energy": 4.66, "electron_affinity": 0.86}, "gap": 3.8}}, "the_crystal's_edges": {"r²SCAN+rVV10": {"top": {"ionisation_energy": 4.37, "electron_affinity": 0.15}, "bottom": {"ionisation_energy": 4.37, "electron_affinity": 0.15}, "gap": 4.22}, "one-shot HSE06": {"top": {"ionisation_energy": 5.08, "electron_affinity": -0.33}, "bottom": {"ionisation_energy": 5.08, "electron_affinity": -0.33}, "gap": 5.41}, "HSE06": {"top": {"ionisation_energy": 4.94, "electron_affinity": -0.41}, "bottom": {"ionisation_energy": 4.93, "electron_affinity": -0.42}, "gap": 5.35}}}, "r²SCAN+rVV10_structure": {"about": "Coordinations are Hoppe's effective ones, with their weighted bond lengths. An anion's charge is Bader's, with its hydrogens'. A face's anions are those down to 1.2 Å under its outer layer of cations.", "space_group_within_0.05_A": "Pm", "its_cut_leaves_two_like_faces": true, "the_crystal": {"coordination": 6.0, "bond_A": 2.45, "bader_charge_e": 2.08, "anions": ["2 O on 4 cations at 2.38 Å, -1.36 e", "1 O on 6 cations at 2.71 Å, -1.43 e"]}, "layers_of_cations_from_the_top": {"coordination": [4.1, 6.4, 6.1, 5.9, 6.0, 5.9, 6.1, 6.4, 4.1], "bond_A": [2.33, 2.466, 2.454, 2.446, 2.45, 2.446, 2.454, 2.466, 2.331], "bader_charge_e": [2.03, 2.08, 2.08, 2.08, 2.08, 2.08, 2.08, 2.08, 2.03]}, "spacings_between_them_A": [1.861, 2.013, 1.958, 1.967, 1.967, 1.957, 2.014, 1.859], "their_changes_from_the_crystal's_percent": [-5.3, 2.5, -0.3, 0.2, 0.2, -0.3, 2.5, -5.3], "each_face's_anions_and_any_foreign_ones_inside": {"top": ["2 O on 3 cations at 2.37 Å, -1.37 e", "1 O on 4 cations at 2.50 Å, -1.40 e"], "bottom": ["2 O on 3 cations at 2.37 Å, -1.37 e", "1 O on 4 cations at 2.50 Å, -1.40 e"]}, "cell_A": [[6.079, 0.0, 0.0], [0.0, 6.803, 0.0], [0.0, 0.0, 30.1]], "fractional_positions": {"O": "0.8083 0.3718 0.7682; 0.3614 0.6296 0.7612; 0.9848 0.9776 0.7468; 0.3598 0.1791 0.7015; 0.6318 0.8292 0.6949; 0.0152 0.5045 0.6925; 0.9974 0.0059 0.6325; 0.6441 0.3341 0.6316; 0.3529 0.6666 0.6284; 0.3516 0.1704 0.5657; 0.9926 0.5015 0.5653; 0.6472 0.8386 0.5648; 0.6441 0.3356 0.5001; 0.0015 0.0051 0.5001; 0.3509 0.6692 0.5000; 0.6472 0.8388 0.4352; 0.9922 0.5015 0.4347; 0.3516 0.1707 0.4345; 0.3529 0.6664 0.3717; 0.6440 0.3339 0.3685; 0.9983 0.0061 0.3676; 0.0141 0.5053 0.3076; 0.6317 0.8299 0.3053; 0.3597 0.1797 0.2986; 0.9850 0.9779 0.2533; 0.3617 0.6295 0.2389; 0.8087 0.3719 0.2318", "La": "0.7374 0.6911 0.7601; 0.1817 0.3316 0.7582; 0.7505 0.1669 0.6976; 0.2382 0.8257 0.6971; 0.2462 0.3351 0.6316; 0.7514 0.6683 0.6293; 0.7538 0.1720 0.5657; 0.2440 0.8372 0.5651; 0.2440 0.3347 0.5001; 0.7536 0.6689 0.5000; 0.2440 0.8374 0.4350; 0.7538 0.1721 0.4344; 0.7513 0.6682 0.3708; 0.2461 0.3350 0.3685; 0.2382 0.8260 0.3031; 0.7504 0.1674 0.3024; 0.1818 0.3317 0.2418; 0.7378 0.6911 0.2402"}}, "run_times": ["a crystal's r²SCAN+rVV10 relaxation in VASP, with steps from PET-MAD (5 atoms): 461 s on 8 vCPUs (AMD EPYC).", "a search of the faces with the learned potential PET-MAD, 2 runs (45 atoms): 137 to 222 s each on 16 vCPUs (AMD EPYC).", "a film's r²SCAN+rVV10 relaxation in VASP, with steps from PET-MAD, 3 runs (45 atoms): 1,023 to 1,209 s each on 16 vCPUs (AMD EPYC).", "a film's single points in VASP, in r²SCAN+rVV10, r²SCAN, PBEsol and the LDA, with Bader's charges by critic2 (45 atoms): 1,303 s on 16 vCPUs (AMD EPYC).", "a film's one-shot HSE06 single point in VASP, after one in r²SCAN+rVV10 (45 atoms): 1,114 s on 16 vCPUs (AMD EPYC).", "a film's HSE06 single point in VASP, after one in r²SCAN+rVV10 (45 atoms): 10,966 s on 32 vCPUs (AMD EPYC).", "a crystal's single points in VASP, in r²SCAN+rVV10, r²SCAN, PBEsol and the LDA, with Bader's charges by critic2, 2 runs (5 atoms): 175 to 186 s each on 8 vCPUs (AMD EPYC).", "a crystal's one-shot HSE06 single point in VASP, after one in r²SCAN+rVV10, 2 runs (5 atoms): 112 to 155 s each on 8 vCPUs (AMD EPYC, Intel Xeon).", "a crystal's HSE06 single point in VASP, after one in r²SCAN+rVV10, 2 runs (5 atoms): 848 to 1,448 s each on 16 vCPUs (AMD EPYC)."]}